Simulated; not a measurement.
{"formula": "HoSe2", "space_group": "P4/nmm", "property": "Seebeck coefficient against doping and temperature", "of": {"carriers": "holes"}, "method": {"name": "Boltzmann equation at a constant relaxation time, on HSE06's bands without spin–orbit coupling, as our own script fitted them to its levels and r²SCAN's", "program": "Our DFT code and BoltzTraP2 26.3.1", "known_error": "In our tests on five undoped semimetals at 300 K, it had the wrong sign in two, and missed the measured coefficients by 8 to 79 μV/K, while it gave another, Fe₂VAl, a false gap of about 1 eV. In later tests with our DFT code on ScAs and WSi₂, whose bands overlap by over 1 eV, it had the right signs, and missed their small coefficients by up to 7 μV/K. Our only test on a doped crystal whose bands overlap by over 0.1 eV in r²SCAN was Cu₃SbSe₄, which is really a semiconductor, and there it missed measured coefficients by up to 370 μV/K. Those tests were with spin–orbit coupling."}, "notes": ["Each mass is that of one parabolic band with as many holes and the same conductivity or Seebeck coefficient. Those are of the holes alone, and count the undoped crystal's own among them. The Seebeck mass is null where no such band was found.", "While one sign of carrier conducts, the coefficient depends on how the relaxation time changes with energy, and not on its length. The second set of values has scattering in proportion to the density of states, which in doped crystals missed measurements by more, nearly always falling short, and sometimes had the wrong sign. Among undoped semimetals it had the measured sign in CoSi, NbP, NbAs, TaAs and ScAs, but on r²SCAN's bands not in Fe₂VAl.", "Doping only moves the Fermi level in the static crystal's bands, which is crude at 10²¹ per cm³. Phonon drag and polarons are left out, and whether the crystal can be so doped or so heated isn't calculated.", "The remaining notes are on the crystal's structure and ground state.", "A real form can lie above another if it is made at high pressure or temperature. DFT can also misrank two forms, as r²SCAN puts rutile above anatase, and hcp Co above bcc.", "Ho is calculated as trivalent, with its 4f electrons held in the core, so their moment and levels are left out. Its PAW file is pslibrary's, regenerated with an added f projector that was set by agreement with VASP."], "caution": "Some of these results are doubtful; see the notes after them.", "structure": {"origin_choice": 2, "cell": {"a": 4.048, "c": 8.239}, "sites": [["Ho", "2c", 0.25, 0.25, 0.2731], ["Se", "2a", 0.75, 0.25, 0], ["Se", "2c", 0.25, 0.25, 0.6303]], "relaxed_in": "r²SCAN", "starting_structure": "a calculated one from the Materials Project"}, "values": {"seebeck_coefficient_microvolt_per_K": null}, "ground_state": {"method": "r²SCAN", "program": "our DFT code", "energy_above_hull_meV_per_atom": 49, "magnetic_order_without_4f_moments": "none"}, "notes_on_the_results": {"notes": ["The interpolation misses further points by about 67 meV, which is more than our check allows. So the figures are only a guide, and aren't counted as this crystal's values.", "The bands are r²SCAN's, corrected by a fit to HSE06's own levels at 100 k-points. Near the edges the fit misses a point that is left out of it by about 28 meV, on average.", "The bands have an overlap of 5.48 eV, against an overlap of 4.81 eV in r²SCAN. A narrow gap or an overlap can change much with the method, and these results with it. The 4f electrons of Ho are held in the core. That leaves out their moments, which would scatter the carriers, and their levels, which may lie in the gap and trap them.", "Within 0.3 eV of their top, the valence bands have maxima at a point near k = (0.5, 0.5, 0.08) (2 valleys). Here k is in the reciprocal axes of the conventional cell. Valleys with a barrier of under 15 meV between them count as one.", "These bands leave out spin–orbit coupling, which our DFT code can't give with the PAW files that we made to hold 4f in the core. It would change the coefficient wherever it splits or moves a band's edge. In VASP's r²SCAN, the bands have an overlap of 4.78 eV with it, and an overlap of 4.81 eV without.", "BoltzTraP2 interpolated the bands from 732 k-points that symmetry leaves distinct, and misses further points in and around the overlap by about 67 meV.", "If the real crystal has a gap, even HSE06 may leave it too narrow or closed, since the structure was relaxed without one, which can move the bonds that set it.", "The undoped crystal's own electrons and holes change the coefficient by 10 μV/K or more up to 10²⁰ per cm³ at 300 K, up to 10²¹ at 600 K and up to 10²¹ at 900 K, and the second set's often at heavier doping and lower temperature too. Those values, of which some even have their sign reversed, hang on the overlap, and on giving electrons and holes the same relaxation time.", "The undoped values hang on the overlap, and the coefficient above all on the assumption that electrons and holes have the same relaxation time. At 600 and 900 K the two sets disagree even in its sign, so the bands alone don't settle it.", "The values without an axis are for grains of all orientations side by side. It can conduct under 5% as well along c as it does at best, so the coefficient there is of little use, and a few carriers of the other sign can set it.", "The highest power factor is sought among the dopings of 10¹⁷ to 10²¹ per cm³ that give the coefficient the carriers' own sign, and leave the Fermi level within 0.5 eV of the overlap. At 600 and 900 K there is no such doping. At 300 K its coefficient is under 100 μV/K in size, so the carriers' own conduction of heat would leave a poor thermoelectric.", "The remaining notes are on the crystal's structure and ground state.", "Another structure of this formula, one built by analogy with a form of PmSe₂, in space group P2_1/c, lies 17 meV per atom below the crystal."]}, "run_times": {"this_property": ["Our DFT code, r²SCAN single point with band energies, 6 runs (6 atoms, 384 k-points): from 5 s (bands at 14 k-points) to 17 s (bands at 251 k-points) on 4 vCPUs (AMD EPYC), summing to 59 s.", "Our DFT code, r²SCAN single point with band energies (6 atoms, 384 k-points, bands at 258 k-points): 9 s on 16 vCPUs (AMD EPYC).", "Gaussian-process model of a hybrid's correction to the bands, 5 runs: 1 to 2 s each on 4 vCPUs (Intel Xeon), summing to 9 s.", "Our DFT code, HSE06 single point with band energies, 4 runs (6 atoms, 75 k-points, light settings): from 2.2 min (bands at 20 k-points) to 3.5 min (bands at 28 k-points) on 16 vCPUs (AMD EPYC), summing to 10 min.", "BoltzTraP2, band interpolation and Boltzmann transport (6 atoms, 18 bands, 732 irreducible k-points): 29 s on 4 vCPUs (Intel Xeon).", "BoltzTraP2, band interpolation and search for valleys (6 atoms, 18 bands, 732 irreducible k-points): 18 s on 4 vCPUs (Intel Xeon).", "Together these used 3.0 vCPU-hours."]}}